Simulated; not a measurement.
{"formula": "HfZrCo2Zn", "space_group": "Imm2", "property": "magnetic ordering temperature, exchange couplings and magnons", "method": {"name": "r²SCAN linear response, with a classical Monte Carlo", "program": "The DFT code and UppASD 6.0.2"}, "notes": ["The spins are turned slightly, with all the electrons free to relax, and the energy is mapped on E = −Σ J e·e over pairs of unit vectors, so a positive J favours parallel spins.", "The model leaves out anisotropy, which can hold a collinear order against a small gain.", "The Curie–Weiss temperature is much rougher than an ordering temperature, and can have the wrong sign where couplings compete.", "A coupling's neighbours are the number of such pairs that an atom of its first site has, on average.", "The values leave out spin–orbit coupling.", "The remaining notes are on the crystal's structure and ground state.", "r²SCAN puts the magnetic metals Cr, Fe and Co too low in energy beside many of their compounds, so one that has been made can seem unstable, most of all where that element is among its competing phases.", "r²SCAN can give a metal moments that are too large, or that the real one lacks, and can choose the wrong order."], "caution": "Some of these results are doubtful; see the notes after them.", "structure": {"cell": {"a": 4.106, "b": 5.122, "c": 7.432}, "sites": [["Hf", "2a", 0, 0, 0], ["Zr", "2a", 0, 0, 0.417], ["Co", "4d", 0, 0.2823, 0.7066], ["Zn", "2b", 0, 0.5, 0.2084]], "relaxed_in": "r²SCAN", "starting_structure": "a calculated one from the Open Quantum Materials Database"}, "values": {"neel_temperature_K": null, "mean_field_temperature_K": null, "curie_weiss_temperature_K": 240, "model_keeps_the_order": false, "magnon_bandwidth_meV": null, "mean_spins_with_what_they_induce_μB": {"Co": 0.52}, "chief_couplings": [{"pair": "Co–Co", "distance_Å": 2.23, "neighbours": 1, "spins": "parallel", "J_meV": 61.8}, {"pair": "Co–Co", "distance_Å": 2.89, "neighbours": 1, "spins": "parallel", "J_meV": 5.8}, {"pair": "Co–Co", "distance_Å": 4.11, "neighbours": 2, "spins": "parallel", "J_meV": 2.1}, {"pair": "Co–Co", "distance_Å": 4.26, "neighbours": 4, "spins": "opposed", "J_meV": -2.9}, {"pair": "Co–Co", "distance_Å": 4.96, "neighbours": 4, "spins": "opposed", "J_meV": 0.9}, {"pair": "Co–Co", "distance_Å": 4.96, "neighbours": 4, "spins": "opposed", "J_meV": 0.3}, {"pair": "Co–Co", "distance_Å": 5.12, "neighbours": 2, "spins": "parallel", "J_meV": -2.4}]}, "ground_state": {"method": "r²SCAN", "program": "dft", "energy_above_hull_meV_per_atom": 72, "magnetic_order": "antiferromagnetic"}, "notes_on_the_results": {"notes": ["In this calculation it is a metal.", "All of one atom's couplings add up to: Co +79.5 meV. In such a sum each counts as positive where it favours this order. The model fades them out between 12 and 24 Å, and each sum is of the faded ones, though the chief couplings are given whole. In the model, parallel spins lie 8.7 meV per spin above this order, with the structure held.", "Cooled in UppASD, the model ends in a spiral or canted state, 0.84 meV per spin below this order. That gain is 2.1% of the cooled state's energy. In that state the Co–Co pairs at 4.26 Å that are opposed in this order have a mean cosine of −0.50, and the Co–Co pairs at 8.97 Å that are parallel in this order have a mean cosine of −0.50.", "In a classical Monte Carlo (UppASD) the cooled state orders at 99 K, against 314 K in mean field. Since that state isn't the collinear order that was calculated, neither of its temperatures is given as a value. Couplings from small turns may not hold so far from the calculated order, so they suggest only that turning some spins would lower it. Moments this small change their size as they turn, which the model leaves out, so the temperatures may be wrong by a factor of two or more.", "The response is on a k-mesh of 576 points, with a smearing of 0.1 eV.", "A metal's distant couplings converge slowly. In our test on 142 metals of up to 16 atoms, by the force theorem, a k-mesh 1.5 times as fine, with the couplings faded out by 36 Å, changed the mean-field temperature by a median 1%. It changed those stiffnesses and magnon speeds that we would give as values by a median 3%, and one in ten by over 14%, and it reversed the order's stability against small turns in 9 of the metals."]}, "run_times": {"this_property": ["r²SCAN single point (10 atoms, 96 k-points, spin-polarised, light settings): 17 s on 4 vCPUs (AMD EPYC).", "r²SCAN single point with exchange couplings (10 atoms, 576 k-points, spin-polarised): 19 min on 16 vCPUs (Intel Xeon).", "UppASD, classical Heisenberg Monte Carlo temperature scan with the model's ground state (4 spins and 2,992 couplings per cell, supercells of some thousands of spins): 8.6 min on 4 vCPUs (Intel Xeon).", "Together these used 5.6 vCPU-hours."]}}